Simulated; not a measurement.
{"series": "Capture at the levels of N_O in crystalline InGaZnO₄, with Ga and Zn ordered in rows", "what_changes": "the charge", "about": "These values are gathered from the members' own records, and the series may have further members that aren't given here. A pair of members is compared in the methods that have both. The methods disagree on it if two put it in opposite orders, each by more than any stated margin, and it's otherwise too close to tell if one is within that margin. Signs are counted likewise. A percentage is null where the mean size is within the margin. Agreement between methods doesn't show that they're right.", "quantities": [{"quantity": "the level above the valence band, in eV", "methods_and_checks": ["DFT, in supercells of 120 to 224 sites, with the screened hybrid HSE06, r²SCAN with 1/ε∞ of exact exchange (DD-r²SCAN), the middle-range hybrid HISS and plain r²SCAN. Each has its own band edges and its own curves, along the line between the two charges' minima. A small v is a vacancy. HSE06's levels passed their lab check, missing 55 measured ones, mostly in Si, Ge and GaN, by 0.13 eV on average (10% of the gap), while HISS's and r²SCAN's failed it. HSE06's differences within a host missed by 0.14 eV, nearly their own mean size, its only three in oxides were about 0.4 eV too shallow, and no gate oxide or silicon nitride was checked."], "members": [{"member": "(+5/+4)", "note": "It lies on site 4 of O's 4 kinds (3 In and 1 Zn at a mean 2.12 Å in the crystal). Its own record has further notes. In N_O(+5), N has left its site. In N_O(+4), N has left its site. It's outside the gap in r²SCAN.", "HSE06": 0.21, "DD-r²SCAN": 0.61, "HISS": 0.65, "r²SCAN": -0.73}, {"member": "(+3/+2)", "note": "It lies on site 1 of O's 4 kinds (2 Ga and 2 Zn at a mean 1.99 Å in the crystal). +3 is never the stable charge. +2 is never the stable charge. Its own record has further notes.", "HSE06": 1.05, "DD-r²SCAN": 1.66, "HISS": 1.57, "r²SCAN": 0.14}, {"member": "(0/-1)", "note": "It lies on site 3 of O's 4 kinds (2 Ga and 2 Zn at a mean 2.03 Å in the crystal).", "HSE06": 2.14, "DD-r²SCAN": 2.86, "HISS": 2.8, "r²SCAN": 1.29}], "agreement": {"margin": 0.03, "all methods": {"on_each_pair's_order": {"disagree": 0}}, "DD-r²SCAN against HSE06": {"on_each_member's_sign": {"disagree": 0}, "on_each_pair's_order": {"disagree": 0}, "mean_difference": 0.577, "mean_absolute_difference_as_percent_of_the_mean_size": 50.9, "mean_absolute_difference_in_changes_between_members_as_percent_of_their_mean_size": 16.6}, "HISS against HSE06": {"on_each_member's_sign": {"disagree": 0}, "on_each_pair's_order": {"disagree": 0}, "mean_absolute_difference_as_percent_of_the_mean_size": 47.6, "mean_absolute_difference_in_changes_between_members_as_percent_of_their_mean_size": 11.4}, "r²SCAN against HSE06": {"on_each_pair's_order": {"disagree": 0}, "mean_difference": -0.9, "mean_absolute_difference_as_percent_of_the_mean_size": 79.4, "mean_absolute_difference_in_changes_between_members_as_percent_of_their_mean_size": 4.7}}}, {"quantity": "the mean of the two charges' relaxation energies, in eV", "methods_and_checks": ["DFT, in supercells of 120 to 224 sites, with the screened hybrid HSE06, r²SCAN with 1/ε∞ of exact exchange (DD-r²SCAN), the middle-range hybrid HISS and plain r²SCAN. Each has its own band edges and its own curves, along the line between the two charges' minima. A small v is a vacancy. These missed their lab check: 20 in HSE06, mostly in GaN, were too large by 0.17 eV on average (53% of their mean), as an offset and not a factor, though changes within a host were good to 28%."], "members": [{"member": "(+5/+4)", "note": "It lies on site 4 of O's 4 kinds (3 In and 1 Zn at a mean 2.12 Å in the crystal). Its own record has further notes. In N_O(+5), N has left its site. In N_O(+4), N has left its site.", "HSE06": 1.51, "DD-r²SCAN": 1.61, "HISS": 1.69, "r²SCAN": 1.14}, {"member": "(+3/+2)", "note": "It lies on site 1 of O's 4 kinds (2 Ga and 2 Zn at a mean 1.99 Å in the crystal). +3 is never the stable charge. +2 is never the stable charge. Its own record has further notes. r²SCAN's rests on an extended curve.", "HSE06": 1.47, "DD-r²SCAN": 1.59, "HISS": 1.66, "r²SCAN": 1.19}, {"member": "(0/-1)", "note": "It lies on site 3 of O's 4 kinds (2 Ga and 2 Zn at a mean 2.03 Å in the crystal).", "HSE06": 1.11, "DD-r²SCAN": 1.22, "HISS": 1.3}]}, {"quantity": "the classical barrier to capturing an electron, in eV, where the level is in the gap and the curves give one under 2.5", "methods_and_checks": ["DFT, in supercells of 120 to 224 sites, with the screened hybrid HSE06, r²SCAN with 1/ε∞ of exact exchange (DD-r²SCAN), the middle-range hybrid HISS and plain r²SCAN. Each has its own band edges and its own curves, along the line between the two charges' minima. A small v is a vacancy. These missed their lab check: half of 16 in HSE06 were 0.12 to 2.3 eV where the measured activation energy is under 0.09, so a high one doesn't show that the real capture is slow."], "members": [{"member": "(+5/+4)", "note": "It lies on site 4 of O's 4 kinds (3 In and 1 Zn at a mean 2.12 Å in the crystal). Its own record has further notes. In N_O(+5), N has left its site. In N_O(+4), N has left its site. HSE06's, DD-r²SCAN's and HISS's rest on an extended curve."}, {"member": "(+3/+2)", "note": "It lies on site 1 of O's 4 kinds (2 Ga and 2 Zn at a mean 1.99 Å in the crystal). +3 is never the stable charge. +2 is never the stable charge. Its own record has further notes. HSE06's, DD-r²SCAN's and r²SCAN's rest on an extended curve.", "HSE06": 0.02, "DD-r²SCAN": 0.09, "HISS": 0.07, "r²SCAN": 0.02}, {"member": "(0/-1)", "note": "It lies on site 3 of O's 4 kinds (2 Ga and 2 Zn at a mean 2.03 Å in the crystal).", "HSE06": 0.02, "DD-r²SCAN": 0.0, "HISS": 0.0, "r²SCAN": 0.06}]}, {"quantity": "the classical barrier to capturing a hole, in eV, where the level is in the gap and the curves give one under 2.5", "methods_and_checks": ["DFT, in supercells of 120 to 224 sites, with the screened hybrid HSE06, r²SCAN with 1/ε∞ of exact exchange (DD-r²SCAN), the middle-range hybrid HISS and plain r²SCAN. Each has its own band edges and its own curves, along the line between the two charges' minima. A small v is a vacancy. These missed their lab check: half of 16 in HSE06 were 0.12 to 2.3 eV where the measured activation energy is under 0.09, so a high one doesn't show that the real capture is slow."], "members": [{"member": "(+5/+4)", "note": "It lies on site 4 of O's 4 kinds (3 In and 1 Zn at a mean 2.12 Å in the crystal). Its own record has further notes. In N_O(+5), N has left its site. In N_O(+4), N has left its site."}, {"member": "(+3/+2)", "note": "It lies on site 1 of O's 4 kinds (2 Ga and 2 Zn at a mean 1.99 Å in the crystal). +3 is never the stable charge. +2 is never the stable charge. Its own record has further notes.", "HSE06": 0.02, "DD-r²SCAN": 0.01, "HISS": 0.0}, {"member": "(0/-1)", "note": "It lies on site 3 of O's 4 kinds (2 Ga and 2 Zn at a mean 2.03 Å in the crystal)."}]}]}